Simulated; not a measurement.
{"formula": "La8Mg", "space_group": "I4/mmm", "property": "optical response and colour of a metal", "method": {"name": "r²SCAN", "program": "dft", "known_error": "In our tests on 21 metals, its reflectance near 633 nm missed the measured one by 4 percentage points in the median, but by 19 to 28 in copper, TiN and AuAl₂, and in an earlier test by 38 in VN."}, "notes": ["The spectrum is that of independent particles, without local fields or spin–orbit coupling. The free electrons' damping isn't calculated, but taken as 0.1 eV. The transitions between bands are smeared by 0.1 eV, and their lifetimes, which would smooth peaks and dips, are left out.", "A reflectance is a flat surface's at normal incidence, and the colour is that of its mirror reflection in daylight. They and ε are means over polarisations. The film is free-standing and has that mean ε, and the sunlight is AM1.5G. The sphere is far smaller than the wavelength, and a value for a range is a mean over photon energy.", "r²SCAN misplaces the f levels of La, so the transitions from or to them are unreliable.", "The lowest plasmon is taken as the first energy at which ε₁ rises through zero with an ε₂ under 2, or under 5 if that zero is sharp. The strongest peak of energy loss can lie far higher. Over 8 eV ε₁ often grazes zero, so the plasmon can be many eV wide, and another zero could have counted. Its energy hasn't been tested against measurement."], "structure": {"cell": {"a": 11.113, "c": 5.178}, "sites": [["La", "8h", 0.3303, 0.3303, 0], ["La", "8i", 0.3213, 0, 0], ["Mg", "2a", 0, 0, 0]], "relaxed_in": "r²SCAN", "starting_structure": "a calculated one from the Alexandria database"}, "values": {"unscreened_plasma_energy_of_free_electrons_eV": 3.21, "least_unscreened_plasma_energy_over_polarisations_eV": 2.97, "polarisation_of_plasmon_and_onset": "along c", "lowest_plasmon_eV": 9.43, "interband_onset_eV": null, "reflectance_percent": {"450 nm": 71, "550 nm": 74, "633 nm": 73, "650 nm": 73}, "permittivity_at_633_nm": {"ε1": -18, "ε2": 21}, "interband_ε2": {"0.5 eV": 141, "0.75 eV": 89, "1 eV": 58, "1.25 eV": 40, "1.5 eV": 33, "2 eV": 21, "3 eV": 7.1, "5 eV": 3.0}, "plasmonic_quality_−ε1/ε2_at_633_nm": 0.84, "colour_CIELAB": {"L*": 89, "a*": -2, "b*": 2, "C*": 3}, "sunlight_absorbed_by_an_opaque_piece_percent": 26, "daylight_through_a_10_nm_film_percent": 21, "width_of_hyperbolic_range_eV": 0.0, "absorption_of_a_small_sphere_in_water_um2_per_um3": {"400 to 700 nm": 15, "700 to 1350 nm": 3.1}, "mean_interband_ε2_from_800_to_2500_nm": 65}, "ground_state": {"method": "r²SCAN", "program": "dft", "energy_above_hull_meV_per_atom": 39, "magnetic_order": "none"}, "notes_on_the_results": {"notes": ["The free electrons' plasma energy is 3.21 eV (3.0 across c and 3.6 along c). The plasmon is given for light polarised along c, where the crystal conducts best. With the transitions between bands, the lowest plasmon lies at 9.43 eV, where that polarisation's ε₁ rises through zero and ε₂, with the free electrons' part, is 0.47.", "For light polarised along c, the ε₂ of the transitions between bands is already over 1 at 0.3 eV, the lowest energy that is looked at, so no onset is given. A clear window, in which it stays under 1 just above the plasmon, is looked for only where the plasmon lies under 5 eV.", "The absorption of a small sphere of it in water has no strong, clear peak between 0.5 and 5 eV, but rises to 169 μm² per μm³ by 5 eV. The sphere's plasmon needs ε₁ near −3.5 and a small ε₂.", "The remaining notes are on the crystal's structure and ground state.", "Another structure of this formula, one from Alexandria in space group I4/mmm too but with its atoms arranged differently, lies 14 meV per atom below the crystal."]}, "run_times": {"this_property": ["r²SCAN single point with independent-particle optics (9 atoms, 180 k-points, 90-point k-mesh for the optics, 232 bands, k·p interpolation between the k-points): 2.7 min on 4 vCPUs (AMD EPYC)."]}}